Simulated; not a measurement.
{"formula": "Y3FeAlS7", "space_group": "P6_3", "property": "Bader charges", "method": {"name": "r²SCAN, with Bader's analysis of the density", "program": "our DFT code", "known_error": "In our tests on over 100 crystals, our DFT code's and VASP's mean charges of an element differed by 0.01 e in the median, and by about 0.3 e at most, in perchlorates, where our DFT code's match a calculation with all the electrons."}, "notes": ["Sites are numbered by element in the order of the structure's list, and are given only where an element's atoms differ by 0.05 e or more.", "A Bader charge is not an oxidation state: in a salt it's usually smaller, and in an alloy it also counts how the atoms share the space.", "Our own script averages the atoms' charges, and gives any maximum of the density on a bond between two like atoms of a non-metal or metalloid to those atoms.", "The remaining notes are on the crystal's structure and ground state.", "r²SCAN can choose the wrong magnetic order, or give one to a crystal that really has none."], "caution": "The crystal's structure or ground state is in some doubt; see the notes after the results.", "values": {"mean_charges_e": {"Y": 2.06, "Fe": 1.07, "Al": 2.36, "S": -1.37}, "charges_of_unlike_sites_e": {"S1": -1.45, "S2": -1.44, "S3": -1.28}, "mean_basin_volumes_Å3": {"Y": 14.5, "Fe": 10.6, "Al": 4.9, "S": 26.7}}, "structure": {"cell": {"a": 9.622, "c": 6.144}, "sites": [["Y", "6c", 0.153, 0.3779, 0], ["Fe", "2a", 0, 0, 0.3289], ["Al", "2b", "1/3", "2/3", 0.4247], ["S", "2b", "1/3", "2/3", 0.7878], ["S", "6c", 0.0917, 0.5709, 0.2698], ["S", "6c", 0.1021, 0.2375, 0.5885]], "relaxed_in": "r²SCAN", "starting_structure": "a calculated one from the Materials Project"}, "ground_state": {"method": "r²SCAN", "program": "our DFT code", "energy_above_hull_meV_per_atom": 18, "magnetic_order": "antiferromagnetic", "kind_of_order_is_decided_in_this_method": false}, "notes_on_the_results": {"notes": ["The remaining notes are on the crystal's structure and ground state.", "The magnetic order is undecided, since the states that were compared may fill their orbitals differently.", "A distortion to a lower symmetry strains the crystal by up to 0.5% and shifts atoms by up to 0.04 Å, which is averaged out in the structure that is given.", "Without a U, the gap in r²SCAN of a compound with moments on an open d shell can be several times too narrow."]}, "run_times": {"this_property": ["Our DFT code, r²SCAN single point with Bader charges (24 atoms, 80 k-points, spin-polarised): 2.2 min on 16 vCPUs (AMD EPYC)."]}}